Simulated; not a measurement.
{"formula": "RhTeCl", "space_group": "C2/m", "property": "large polarons", "method": {"name": "r²SCAN+rVV10, by Fröhlich's model and Feynman's solution of it, from the band masses, the Born charges and the vibrations at Γ, with the response to a field in r²SCAN", "program": "dft", "known_error": "In our tests on six simple semiconductors and halides, the electrons' coupling lay within 20% of the value that follows from measurements in five (listed by Devreese, arXiv:cond-mat/0004497) and was half of it in CuCl (whose measured phonon we took from memory), and holes, edges of d or f bands and compounds of Pb, Bi or Po weren't tested."}, "notes": ["Spin–orbit coupling is left out. Where an edge is made of the levels of Te, other than s levels, it can change that carrier's mass severalfold, and the other values change with the mass.", "Masses are in electron masses, at the polar phonons' energy from each band edge, and α is the Fröhlich coupling. The model leaves out short-range forces, which can trap a carrier whatever its α.", "Here k is in the reciprocal vectors of the cell that is given."], "caution": "Some of these results are doubtful; see the notes after them.", "structure": {"cell": {"a": 13.031, "b": 3.665, "c": 6.661, "beta": 118.63}, "sites": [["Rh", "4i", 0.2485, 0, 0.2532], ["Te", "4i", 0.3664, 0, 0.0348], ["Cl", "4i", 0.1316, 0, 0.464]], "relaxed_in": "r²SCAN+rVV10", "starting_structure": "a calculated one from the Materials Project"}, "values": {"electron_frohlich_coupling": null, "electron_polaron_binding_meV": null, "electron_polaron_mass_m_e": null, "hole_frohlich_coupling": 0.788, "hole_polaron_binding_meV": 19, "hole_polaron_mass_m_e": 1.5, "mean_longitudinal_polar_phonon_meV": 24}, "ground_state": {"method": "r²SCAN+rVV10", "program": "dft", "energy_above_hull_meV_per_atom": 0, "magnetic_order": "none"}, "notes_on_the_results": {"notes": ["ε∞ is 9.90 and ε₀ is 13.3, and 1/ε∞ − 1/ε₀, as a mean over directions, is 0.0245. The longitudinal polar modes that screen most lie between 20 and 31 meV.", "Electrons, at a point near k = (0.35, 0.27, 0.33): the conductivity mass is 0.48, and α uses ⟨√m⟩² = 0.52. Summed over the polar modes, α is 0.42, and with a mean phonon of 24 meV the length √(ħ/2mω) is 17.5 Å. The polaron is bound by 10.1 meV, and its mass is 0.52. With the band's anisotropy, the coupling is taken to add to the polaron's mass as α = 0.47 would in a round band. None of these numbers for the electrons counts as a value, since in r²SCAN+rVV10 another valley at a point near k = (0.73, 0, −0.45), or a flat stretch of the band, lies within 0.05 eV of their edge, and the model leaves that out.", "Holes, at a point near k = (1.02, 0, −0.41): the conductivity mass is 1.3, and α uses ⟨√m⟩² = 1.7. Summed over the polar modes, α is 0.79, and with a mean phonon of 24 meV the length √(ħ/2mω) is 9.7 Å. The polaron is bound by 19.1 meV, and its mass is 1.5. With the band's anisotropy, the coupling is taken to add to the polaron's mass as α = 0.98 would in a round band. By direction and band, the masses run from about 0.60 to 4.1 or more, so one mass stands for them only roughly.", "With so narrow a calculated gap, ε∞ and a light band's mass can be far off, and the polarons' values with them.", "The remaining notes are on the crystal's structure and ground state.", "In our tests on compounds of Rh, Ir, Pd, Pt or Au with oxygen or a halogen, so narrow a gap in r²SCAN+rVV10 was typically 45 to 65% narrower than HSE06's, which may itself be too wide."]}, "run_times": {"this_property": ["r²SCAN+rVV10 finite-difference Γ-point phonons with their ground state (6 atoms, 200 k-points): 72 s on 16 vCPUs (Intel Xeon).", "r²SCAN DFPT permittivity and Born charges with their ground state (6 atoms, 200 k-points, further k-points of its own for the field's response): 39 s on 16 vCPUs (AMD EPYC).", "r²SCAN+rVV10 single point with band energies, 2 runs (6 atoms, 200 k-points): 9 s (bands at 392 k-points) and 12 s (bands at 196 k-points) on 16 vCPUs (Intel Xeon).", "r²SCAN+rVV10 single point with band energies, 3 runs (6 atoms, 200 k-points): from 12 s (bands at 9 k-points) to 13 s (bands at 19 k-points) on 4 vCPUs (Intel Xeon), summing to 37 s.", "Together these used 38 vCPU-minutes."]}}